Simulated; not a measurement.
{"formula": "Sc3InN0.75C0.25", "space_group": "Pm-3m", "property": "random alloy", "of": {"alloy": "Sc3InN1-xCx", "x": 0.25}, "method": {"name": "r²SCAN on a special quasirandom cell of 80 atoms, at 0 K and without the entropy of mixing", "program": "The DFT code, and icet 4.0 for the arrangement", "known_error": "We have no test on such alloys, and in our tests on eight alloys of two metals, the mixing energy missed the measured or fitted one by 17 meV per atom on average, and by 48 in Cu–Au."}, "notes": ["In our tests two codes' mixing energies differed by up to 1.3 meV per atom, which here would be 0.03 eV in the interaction parameter.", "Neither end member was found to have moments, and the cell was calculated without spin.", "The cell holds only 4 C atoms, so it is a rough stand-in for a random alloy.", "The distances are means over each shared site's 6 nearest atoms.", "Our list of phases has no other structure of this formula, so none was compared."], "structure": {"cell": {"a": 4.476}, "sites": [["Sc", "3c", 0, 0.5, 0.5], ["In", "1a", 0, 0, 0], [{"N": 0.75, "C": 0.25}, "1b", 0.5, 0.5, 0.5]], "relaxed_in": "r²SCAN", "starting_structure": "one between the relaxed Sc3InN and Sc3InC, both begun in the structure of Sc3InN, which is a measured one from the Crystallography Open Database"}, "values": {"mixing_energy_meV_per_atom": -4.6, "interaction_parameter_eV_per_shared_site": -0.122, "formation_energy_eV_per_atom": -1.161, "density_g_per_cm3": 4.87, "volume_Å3_per_atom": 17.93, "volume_above_vegards_law_percent": -0.1, "mean_nearest_neighbour_distances_Å": {"Sc–N": 2.23, "Sc–C": 2.25}}, "ground_state": {"method": "r²SCAN", "program": "dft", "energy_above_hull_meV_per_atom": 0}, "notes_on_the_results": {"notes": ["Among measured and predicted phases the hull is of Sc3InN (Pm-3m) and Sc6In2CN (Fm-3m), and lies 5 meV per atom below the end members in this structure, from which the mixing energy is taken.", "The mixing energy takes the end members on the cell's own k-points, and would be −4.1 meV per atom with them on their usual meshes. In our tests on small cells of metals, the k-points left errors of up to 4 meV per atom in the mixing energy.", "The structure is the supercell's average, in Sc3InN's symmetry, and the atoms lie up to 0.03 Å from its sites. A learned potential took the relaxation's first steps, and DFT finished it.", "The formation energy is relative to hcp Sc (ferromagnetic in r²SCAN, unlike the real metal; the moments lower it by about 40 meV per atom), tetragonal In, N₂ molecules and graphite."]}, "run_times": {"this_property": ["r²SCAN single point, 12 runs (5 atoms): from 3 s (500 k-points, light settings) to 17 s (500 k-points, spin-polarised, light settings) on 4 vCPUs, summing to 84 s.", "r²SCAN single point (80 atoms, 4×4×4 k-mesh): 6.5 min on 16 vCPUs (AMD EPYC).", "r²SCAN relaxation, 2 runs (5 atoms, 500 k-points, 4 steps): 9 to 20 s each on 4 vCPUs (Intel Xeon).", "r²SCAN relaxation (80 atoms, 3×3×3 k-mesh, 4 steps): 13 min on 16 vCPUs (AMD EPYC).", "r²SCAN single point with band energies, 5 runs (5 atoms, 500 k-points): from 2 s (bands at 9 k-points) to 17 s (bands at 118 k-points) on 4 vCPUs, summing to 33 s.", "The learned potential PET-MAD, first guess at the structure, which DFT may not use (5 atoms): 8 s on 4 vCPUs (AMD EPYC).", "The learned potential PET-MAD, relaxations of the shaken end members, with the choice of their supercell (80 atoms): 35 s on 4 vCPUs (Intel Xeon).", "icet and the learned potential PET-MAD, search for a special quasirandom structure, and its relaxation to start DFT from (80 atoms): 22 s on 4 vCPUs (Intel Xeon).", "Together these used 5.4 vCPU-hours.", "Its runs, timed or not, include those on its pure end members."]}}